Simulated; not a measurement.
{"formula": "Zn4B6O12Te", "space_group": "I-43m", "property": "surface energy and band edges", "of": {"face": "(1 1 0)", "termination": "half a plane of B, with 2 O at 0.43 Å beneath it as cut"}, "method": {"name": "r²SCAN on a slab, with HSE06 for the band edges that are marked so", "program": "dft", "known_error": "In our tests on ten faces, ionisation energies were on average 0.4 eV off in HSE06 and 0.8 in r²SCAN, and up to 1.1 and 1.7 too low (MgO), and seven faces' affinities 0.3 and 0.4 eV off on average, and up to 0.9 and 1.2; the surface energy is untested."}, "notes": ["The cut parts groups that share a corner in the crystal, and leaves the bridging O on only one of them. Such a face may bond again in a way that wasn't found, and lie much lower.", "The band edges are the crystal's own, and leave out the face's states in the gap.", "The cut leaves half of one plane on each side, and a face that ends in a whole plane can have very different values.", "The cut breaks 9.4 B–O (1.48 Å) and 9.4 Zn–O (1.96 Å) bonds per nm², for the two new faces together.", "The slab is bare and stoichiometric. A learned potential (PET-OMat) chose its cut and starting positions, from which r²SCAN relaxed it, with its middle held. A reconstruction may have been missed.", "The remaining notes are on the crystal's structure and ground state.", "The gap in r²SCAN is typically 20 to 30% too narrow, by our tests.", "With spin–orbit coupling a gap in r²SCAN is usually too narrow, so it needn't be nearer the real one than the gap without."], "caution": "Some of these results are doubtful; see the notes after them.", "structure": {"cell": {"a": 7.751}, "sites": [["Zn", "8c", 0.1872, 0.1872, 0.1872], ["B", "12d", 0.25, 0.5, 0], ["O", "24g", 0.145, 0.145, 0.4334], ["Te", "2a", 0, 0, 0]], "relaxed_in": "r²SCAN", "starting_structure": "a guess, made by putting other elements into another crystal's structure, and relaxing or resizing it with learned potentials", "slab": {"atoms": 69, "thickness_A": 16.4, "surface_cell": {"a": 6.71, "b": 6.71, "gamma": 109.5}}}, "values": {"surface_energy_J_per_m2": 1.31, "ionisation_energy_eV": 7.34, "electron_affinity_eV": 2.23, "ionisation_energy_hse06_eV": 7.91, "electron_affinity_hse06_eV": 1.86, "gap_at_face_eV": 3.73, "filled_surface_states_above_valence_top_eV": 0.46, "empty_surface_states_below_conduction_bottom_eV": 0.92, "tensile_surface_stress_averaged_over_directions_N_per_m": 0.4, "outer_atoms_move_out_from_slab_middle_A": {"B": -0.07}}, "ground_state": {"method": "r²SCAN", "program": "dft", "energy_above_hull_meV_per_atom": 1, "magnetic_order": "none"}, "notes_on_the_results": {"notes": ["Relaxing forms new B–O bonds of 1.41 Å in place of severed ones.", "It moves O atoms by up to 2.4 Å, so the values are of a face that has rearranged, and may no longer end as it was cut.", "The face's states suggest that broken B–O bonds are left dangling, and a face that rebonds can have a far lower energy and other band edges.", "The values leave out spin–orbit coupling, which takes the crystal's gap from 5.12 to 5.00 eV, and can move both band edges.", "Another cut of this face, which the learned potential puts about as low or lower, wasn't calculated to the end or failed a check."]}, "run_times": {"this_property": ["The learned potential PET-OMat, first guess at the structure, which DFT may not use (23 atoms): 14 s on 4 vCPUs (Intel Xeon).", "The learned potential PET-OMat, screening and relaxations of candidate slabs, 5 runs: from 2.2 min (at most 128 atoms, 1 face) to 8.4 min (at most 200 atoms, 2 faces) on 16 vCPUs (AMD EPYC), summing to 25 min.", "r²SCAN single point, 18 runs: from 14 s (69 atoms, 9 k-points, cell with vacuum) to 8.7 min (184 atoms, 36 k-points, cell with vacuum) on 16 vCPUs, summing to 45 min.", "r²SCAN single point, 8 runs: from 11 s (23 atoms, 45 k-points) to 45 s (46 atoms, 9 k-points, cell with vacuum) on 4 vCPUs (AMD EPYC), summing to 3.3 min.", "r²SCAN relaxation in a fixed cell, 4 runs (9 k-points, cell with vacuum): from 19 s (46 atoms, 8 steps) to 45 s (115 atoms, 7 steps) on 16 vCPUs (AMD EPYC), summing to 2.2 min.", "r²SCAN single point with band energies, 2 runs (9 k-points, cell with vacuum): 64 s (69 atoms, bands at 20 k-points) and 65 s (115 atoms, bands at 16 k-points) on 16 vCPUs.", "r²SCAN single point with band energies (23 atoms, 3×3×3 k-mesh, bands at 1 k-point): 6 s on 4 vCPUs (AMD EPYC).", "HSE06 single point with band energies (23 atoms, 3×3×3 k-mesh, bands at 2 k-points): 30 s on 16 vCPUs (Intel Xeon).", "HSE06 single point, 2 runs (4 k-points, cell with vacuum): 31 s (46 atoms) and 54 s (69 atoms) on 16 vCPUs (AMD EPYC).", "Together these used 21 vCPU-hours.", "These runs were for 7 cuts of its faces together."]}}